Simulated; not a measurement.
{"formula": "GaTa4Te4Se4", "space_group": "F-43m", "property": "phonon-limited electrical resistivity", "method": {"name": "An attempt at harmonic phonons and their coupling to the electrons by linear response in r²SCAN, without spin–orbit coupling", "program": "dft", "known_error": "In our tests, several metals that have been made had an imaginary phonon in PBEsol, and of the 48 that didn't, three had one in r²SCAN."}, "notes": ["The run wasn't on the structure given, but on the one to which it relaxes again in r²SCAN without dispersion forces or moments."], "caution": "The crystal's structure or ground state is in some doubt; see the notes after the results.", "structure": {"cell": {"a": 10.897}, "sites": [["Ga", "4a", 0, 0, 0], ["Ta", "16e", 0.4025, 0.4025, 0.4025], ["Te", "16e", 0.136, 0.136, 0.136], ["Se", "16e", 0.6311, 0.6311, 0.6311]], "relaxed_in": "r²SCAN+rVV10", "starting_structure": "a calculated one from the Materials Project"}, "values": {"resistivity_300K_microohm_cm": null}, "ground_state": {"method": "r²SCAN+rVV10", "program": "dft", "energy_above_hull_meV_per_atom": 0, "magnetic_order": "ferromagnetic", "kind_of_order_is_decided_in_this_method": false}, "notes_on_the_results": {"notes": ["No value is given. The ground state has moments, which a run in PBEsol didn't keep, and this calculation is of the crystal without them.", "In r²SCAN it has an imaginary harmonic phonon, of 12.2i meV at q = (1, 0, 0) in the reciprocal axes of the cell that is given. The crystal may distort, or be held by its atoms' own motion, or the functional may be wrong. Over the two modes of that frequency, Ta has 54% of the atoms' mean square displacement and Se 42%. Of the mean square motion between Ta and its nearest neighbours (Se), 2% is along the bonds and the rest across them.", "The remaining notes are on the crystal's structure and ground state.", "The magnetic order is undecided, since the lowest states are too close to rank with confidence. DFT often gives a metal weak moments that the real one lacks, so this one's may not be real.", "The ground state's Fermi level lies about 0.3 eV above a gap of about 0.4 eV, with 1 electron between them for every 13 atoms."]}, "run_times": {"this_property": ["r²SCAN single point, 2 runs (13 atoms): 8 s (3×3×3 k-mesh) and 36 s (7×7×7 k-mesh) on 4 vCPUs (Intel Xeon).", "r²SCAN relaxation (13 atoms, 5×5×5 k-mesh, 5 steps): 52 s on 4 vCPUs (Intel Xeon).", "r²SCAN DFPT electron–phonon coupling with its ground state, Boltzmann resistivity and Eliashberg equations, stopped early after an imaginary phonon (13 atoms, 4×4×4 k-mesh, 2×2×2 q-mesh): 1.7 min on 60 vCPUs (Intel Xeon).", "Together these used 1.8 vCPU-hours."]}}